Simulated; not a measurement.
{"formula": "NaBeAs", "space_group": "P6_3/mmc", "property": "Seebeck coefficient against doping and temperature", "of": {"carriers": "holes"}, "method": {"name": "Boltzmann equation at a constant relaxation time, on HSE06's bands with spin–orbit coupling, as our own script fitted them to its levels and r²SCAN's", "program": "Our DFT code and BoltzTraP2 26.3.1", "known_error": "In our only tests with gaps over 1 eV in r²SCAN, on three oxides and TiCoSb, whose gaps reach 2.2 eV, it fell short of all 14 measured coefficients, typically by a third. Our checks add no k-points between the lines that a note describes, so a value can occasionally be off by several times what they show, above all where many bands cross near an edge, as in a supercell."}, "notes": ["Each mass is that of one parabolic band with as many holes and the same conductivity or Seebeck coefficient.", "While one sign of carrier conducts, the coefficient depends on how the relaxation time changes with energy, and not on its length. The second set of values has scattering in proportion to the density of states, which in doped crystals missed measurements by more, nearly always falling short, and sometimes had the wrong sign.", "Doping only moves the Fermi level in the static crystal's bands, which is crude at 10²¹ per cm³. Phonon drag and polarons are left out, and whether the crystal can be so doped or so heated isn't calculated.", "The remaining notes are on the crystal's structure and ground state.", "The gap in r²SCAN is typically 20 to 30% too narrow, by our tests."], "caution": "Some of these results are doubtful; see the notes after them.", "structure": {"cell": {"a": 3.814, "c": 8.888}, "sites": [["Na", "2a", 0, 0, 0], ["Be", "2c", "1/3", "2/3", 0.25], ["As", "2d", "1/3", "2/3", 0.75]], "relaxed_in": "r²SCAN", "starting_structure": "a measured one from the Crystallography Open Database"}, "values": {"net_doping_per_cm3": [1e+18, 1e+19, 1e+20, 1e+21], "seebeck_coefficient_microvolt_per_K": {"300 K": [450, 258, 108, 45], "600 K": [569, 373, 197, 85], "900 K": [648, 451, 264, 126]}, "seebeck_coefficient_with_scattering_by_density_of_states_microvolt_per_K": {"300 K": [387, 196, 49, 26], "600 K": [486, 290, 117, 45], "900 K": [554, 357, 174, 59]}, "seebeck_coefficient_by_axis_microvolt_per_K": {"a": {"300 K": [450, 258, 108, 45], "600 K": [569, 373, 197, 84], "900 K": [647, 450, 263, 122]}, "c": {"300 K": [445, 252, null, null], "600 K": [null, null, null, null], "900 K": [null, null, null, null]}}, "conductivity_over_relaxation_time_1e18_per_ohm_m_s": {"300 K": [0.068, 0.67, 5.7, 44], "600 K": [0.057, 0.56, 5.2, 44], "900 K": [0.051, 0.51, 4.9, 43]}, "conductivity_over_relaxation_time_by_axis_1e18_per_ohm_m_s": {"a": {"300 K": [0.1, 0.98, 8.4, 66], "600 K": [0.083, 0.83, 7.7, 66], "900 K": [0.075, 0.74, 7.2, 64]}, "c": {"300 K": [0.0044, 0.043, null, null], "600 K": [null, null, null, null], "900 K": [null, null, null, null]}}, "undoped_seebeck_coefficient_microvolt_per_K": {"900 K": null}, "undoped_seebeck_coefficient_with_scattering_by_density_of_states_microvolt_per_K": {"900 K": 631}, "undoped_seebeck_coefficient_by_axis_microvolt_per_K": {"a": {"900 K": 202}, "c": {"900 K": null}}, "undoped_conductivity_over_relaxation_time_1e18_per_ohm_m_s": {"900 K": 0.00012}, "undoped_conductivity_over_relaxation_time_by_axis_1e18_per_ohm_m_s": {"a": {"900 K": 0.00015}, "c": {"900 K": 6e-05}}, "undoped_carriers_of_each_sign_per_cm3": {"900 K": 1200000000000000.0}, "fermi_level_below_the_valence_band_top_eV": {"300 K": [-0.07, -0.01, 0.09, 0.32], "600 K": [-0.21, -0.08, 0.06, 0.31], "900 K": [-0.37, -0.19, 0.0, 0.28]}, "conductivity_mass_in_electron_masses": {"300 K": [0.41, 0.42, 0.49, 0.64], "600 K": [0.5, 0.5, 0.54, 0.64], "900 K": [0.56, 0.56, 0.58, 0.65]}, "seebeck_mass_in_electron_masses": {"300 K": [0.71, 0.73, 0.85, 1.5], "600 K": [0.9, 0.91, 1.0, 1.5], "900 K": [1.1, 1.1, 1.2, 1.6]}, "highest_power_factor_over_relaxation_time_1e10_W_per_m_K2_s": {"300 K": 8.8, "600 K": 32, "900 K": 68}, "doping_at_that_power_factor_per_cm3": {"300 K": 1e+21, "600 K": 1e+21, "900 K": 1e+21}, "seebeck_coefficient_at_that_power_factor_microvolt_per_K": {"300 K": 45, "600 K": 85, "900 K": 126}, "with_a_coefficient_of_at_least_100_microvolt_per_K": {"highest_power_factor_over_relaxation_time_1e10_W_per_m_K2_s": {"300 K": 6.7, "600 K": 30}, "doping_at_that_power_factor_per_cm3": {"300 K": 1e+20, "600 K": 7e+20}, "seebeck_coefficient_at_that_power_factor_microvolt_per_K": {"300 K": 101, "600 K": 101}}, "gap_of_these_bands_eV": 1.88}, "ground_state": {"method": "r²SCAN", "program": "our DFT code", "energy_above_hull_meV_per_atom": 0, "magnetic_order": "none"}, "notes_on_the_results": {"notes": ["The bands are r²SCAN's, corrected by a fit to HSE06's own levels at 53 k-points. Near the edges the fit misses a point that is left out of it by about 1 meV, on average.", "The bands have a gap of 1.88 eV, against a gap of 1.57 eV in r²SCAN with spin–orbit coupling.", "Within 0.3 eV of their top, the valence bands have maxima at Γ (one valley), at Γ (one valley, 0.19 eV lower) and at A (one valley, 0.27 eV lower). Valleys with a barrier of under 15 meV between them count as one. Where two bands cross, the interpolation can make the crossing look like a valley.", "The sums count the calculated bands' states within 1.2 eV of the band edges, with BoltzTraP2's limit on the Fermi function's argument (fd._FD_XMAX) set to 60. For the second set, our script finds the mean squared velocity at each energy in bins of 0.005 meV, on up to eight randomly shifted k-meshes.", "BoltzTraP2 interpolated the bands from 546 k-points that symmetry leaves distinct, and misses further points near the edges by about 1 meV. The crystal's lattice planes lie up to 8.9 Å apart, so each k-point near a band edge was put on a line of 20 across the zone, at right angles to those planes. As a check, the sums were repeated with lines of half as many, and with a Fourier series that is smoother from one line to the next, each time with other random shifts. That changes the given tables of Seebeck coefficients and conductivities by 4% or less, with a coefficient's size taken as at least 86 μV/K and at most 500. Any that it changes by over 5%, or doesn't give, is null, as is an axis's coefficient wherever its conductivity is. So is any mass or power factor that rests on one, or itself changes by over 10%, or whose best doping isn't settled. The values along an axis are null wherever it conducts under 2% as well as the best, since the fit's errors of a few meV can exceed the bands' own dispersion along it.", "The undoped values hang on the gap, and the coefficient above all on the assumption that electrons and holes have the same relaxation time. At 900 K they hold only for a perfect crystal, since a real one's defects can outnumber so few carriers. At 300 and 600 K so few carriers cross the gap that they aren't given.", "The values without an axis are for grains of all orientations side by side. It can conduct under 5% as well along c as it does at best, so the coefficient there is of little use.", "The highest power factor is sought among the dopings of 10¹⁷ to 10²¹ per cm³ that give the coefficient the carriers' own sign, and leave the Fermi level within 0.5 eV of the gap. At 300, 600 and 900 K it is still rising at one of those limits. At 300 and 600 K its coefficient is under 100 μV/K in size, so the carriers' own conduction of heat would leave a poor thermoelectric.", "The remaining notes are on the crystal's structure and ground state.", "An estimate puts this formula's other structure higher. It rests on a stored DFT result in VASP's r²SCAN, shifted by a fit to the scale of our DFT code's r²SCAN. Only the shift depends on a structure that a learned potential relaxed."]}, "run_times": {"this_property": ["Our DFT code, r²SCAN+SOC single point with band energies, 3 runs (6 atoms, 108 k-points): from 9 s (bands at 4 k-points) to 16 s (bands at 42 k-points) on 4 vCPUs (Intel Xeon), summing to 35 s.", "Our DFT code, r²SCAN+SOC single point with band energies, 2 runs (6 atoms, 108 k-points): 14 s (bands at 126 k-points) and 15 s (bands at 117 k-points) on 16 vCPUs (Intel Xeon).", "Gaussian-process model of a hybrid's correction to the bands, 3 runs: 2 s each on 4 vCPUs (AMD EPYC), summing to 6 s.", "Our DFT code, HSE06+SOC single point with band energies, 2 runs (6 atoms, 75 k-points, light settings): 62 s (bands at 19 k-points) and 97 s (bands at 24 k-points) on 16 vCPUs (Intel Xeon).", "Our DFT code, r²SCAN+SOC single point with band energies, 2 runs (6 atoms, 108 k-points): 24 s (bands at 152 k-points) and 24 s (bands at 151 k-points) on 16 vCPUs (Intel Xeon).", "BoltzTraP2, band interpolation and Boltzmann transport, 3 runs (6 atoms, 6 bands): from 19 s to 21 s (both of those: 546 irreducible k-points) on 4 vCPUs (AMD EPYC), summing to 60 s.", "BoltzTraP2, band interpolation and search for valleys (6 atoms, 6 bands, 249 irreducible k-points): 6 s on 4 vCPUs (AMD EPYC).", "Together these used 70 vCPU-minutes."]}}